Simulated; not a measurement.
{"title": "Selective deposition: RuO₄ [ruthenium tetroxide] on a layer of the inhibitor benzotriazole on amorphous SiO₂ with 4.1 OH per nm²", "layer": {"each_molecule_binds_by": "benzotriazole + OH* → C₆H₄N₃* + H₂O", "molecules_in_the_full_cell": 3, "molecules_per_nm2": 2.1, "note": "The layer is taken as given here, whether or not it would form and last at a process's temperature."}, "notation": "A star marks what is bound to the surface, and an inhibitor's group is written as its formula in square brackets.", "series": [{"series": "Selective deposition: RuO₄ [ruthenium tetroxide] on a layer of benzotriazole on each surface", "what_changes": "the surface"}, {"series": "Selective deposition: each precursor on a layer of benzotriazole on amorphous SiO₂ with 4.1 OH per nm²", "what_changes": "the precursor"}, {"series": "Selective deposition: RuO₄ [ruthenium tetroxide] on a layer of each inhibitor on amorphous SiO₂ with 4.1 OH per nm²", "what_changes": "the inhibitor"}], "method": {"slab": "The slab was cut from a glass that the learned potential PET-MAD-S 1.6 quenched from the melt, and that r²SCAN+rVV10 relaxed to zero stress. Its lower part is held, and the cut bonds there are capped with H or OH. That potential chose which silanols to condense, and annealed the top, and r²SCAN+rVV10 then chose among several forms. Learned potentials proposed the layer's packing. For this record DFT relaxed all but the 34 held atoms of the slab's 134 (Si₂₉C₁₈H₂₁N₉O₅₇), in a periodic cell of 12.05 by 12.04 Å at 91° (1.45 nm²) that is 30 Å high. Those atoms and that height are the full layer's.", "dft": "Plane-wave PAW DFT, with a cutoff of 540 eV (around which the plane waves fade out), the Γ point alone, Gaussian smearing of 0.01 eV and a dipole correction. Each gas is one molecule in a box, at the same cutoff. Structures were converged on r²SCAN+rVV10's own forces, to 0.05 eV/Å, or at worst 0.1, unless a doubt says otherwise, by our optimiser, in which a learned potential only chooses the next point. Each energy is then a single point with a search for lower electronic states, magnetic ones included. The values in HSE06-D3(BJ), optB88-vdW and rev-vdW-DF2 are such single points on r²SCAN+rVV10's structures, and not those methods' own minima or saddles.", "search": "The structures were proposed by the potential PET-MAD (PET-MAD-S 1.6, learned from r²SCAN without spin), with D3(BJ) added. For binding, the whole precursor was dropped on the layer from up to 32 starts, and the lowest were briefly annealed with the layer. A reaction's own start counts as bound too, unless the potential's way in to it has a hump that would hinder it. A lower start behind such a hump is noted, or listed as a reaction if it binds by over 1.8 eV. Each search's energies count from the lowest, in DFT, of a few forms of the layer alone, among them any lower one that it had itself made. These reactions were searched, unless a note says otherwise: the sort that is fastest on the clean face and up to two others, at the roomiest places that the layer leaves, and the likeliest of a few sorts of attack on the inhibitor. For each, the precursor was lowered into the layer from up to 32 starts, held with its bonds half made, and annealed. The lowest structures were climbed to saddles, or scanned along those bonds. Where the top was low, the precursor was also drawn back out by stages, to look for a higher point on its way in. DFT then converged the best path's top and its products, but didn't follow the path between them. A saddle has a negative curvature in DFT along the reacting bonds, and may have soft unstable motions besides. Where none was reached, the top is a structure that springs held, without the springs' energy, which can lie above or below the true saddle. Where the way in has a top too, the values are for the one whose free energy at 500 K is estimated to be higher, and each rate takes whichever is higher by its own method and temperature. A second learned potential also annealed some of the best structures, and its structure is used where DFT found that clearly lower. A lower pose or path, or another reaction altogether, may exist.", "states": "All of these are r²SCAN+rVV10's, unless a key names another method. An atom's number is its place in the cell, and a bonded neighbour is any atom within about 1.3 times the sum of the covalent radii, which at a saddle can be a mere contact. Energies count from the surface before the step, with any arriving gas far away. Atoms' moments are Hirshfeld's. A slab's gap and edges are those of the whole thin slab at its k-points, surface states and underside included, so they aren't the material's own. The dipole is the whole cell's, and is positive where its positive end is on top. The room above a site is the mean distance to the inhibitors' nearest heavy atom from points 1.5, 3 and 4.5 Å above it, each counted up to 6 Å. Positions are those of the precursor and the atoms that hold it, with the vacuum along +z.", "rates": "Rates are by transition-state theory, from each named method's energies on r²SCAN+rVV10's structures, with a value for each temperature. The spread is the range of the methods' logarithms. rev-vdW-DF2 and optB88-vdW are close kin, so their agreement shows little. Gases are ideal, with their translation, rigid rotation, symmetry number and spin. Calculated vibrations are r²SCAN+rVV10's harmonic ones, of the whole molecule and of the surface's light atoms that it engages. A small imaginary one counts as real, and any under 50 cm⁻¹ is raised to that. Vibrations from the clean face are r²SCAN+rVV10's harmonic ones for the same sort of state without the inhibitor, so they leave out any entropy that crowding takes. Estimated vibrations come from a rule of ours, which turns a gas's rigid motions into soft vibrations and is fitted to calculated ones, so their prefactors are only typical ones. On 919 calculated states, most of them outside that fit, it misses the free energy's thermal part by 12% on average (about 13-fold in a rate at 280 °C), and by far more with bulky ligands, so it's shifted to match a like calculated state where there is one. Every site is taken to cover 0.2 nm², to match the calculated one, to ignore its neighbours and to trap each molecule that strikes it while it's empty. Desorption follows from that by detailed balance. “At once” marks a constant over kT/h, about 10¹³ s⁻¹, where this theory fails and no spread is given. A reaction's rate is how fast an unreacted site is converted for good, if that were its only reaction. A product can fall back until its by-product leaves, or until a further step uses it up, which is assumed to take a second. Only the time that a site spends unreacted is counted, so a rate can exceed that step's. The rate includes the wait for a molecule, so it can't exceed the collisions, and methods that all reach that limit may still differ on the barrier. Tunnelling, other conformers and a weakly bound molecule's free gliding are left out, so the spread isn't the whole error. These are single steps on an ideal face, and not rates of growth."}, "known_errors": ["This method's transition states missed our check against measurements: r²SCAN+rVV10 put 18 of 19, mostly of small molecules on silicon and metals, lower against the gas than experiments do, and was off by 0.38 eV on average (76% of their mean size, or 3.7 decades in a rate at 250 °C), and rev-vdW-DF2 by 0.30 eV (59%). A second check judged r²SCAN+rVV10's mean errors by pass marks that we fixed beforehand. Its measurements are mostly of small molecules, and its desorptions mostly of weakly bound ones, near 200 K. The 55 free-energy barriers to desorption from metals were 22% off, mostly too high, which passes, but is no better than guessing one value for all (rev-vdW-DF2 was 30% off, mostly too low, and misses). Without Au and Ag r²SCAN+rVV10's error is 32%, which would miss. The 31 on bare oxides and graphite were 18% off, which passes (rev-vdW-DF2 was 29% off, and misses). The 20 prefactors of desorption were 1.5 decades off, mostly too high, which only just passes, but is no better than guessing one value for all. The 16 free-energy barriers to a first reaction on metals were 26% off, mostly too low, which misses (rev-vdW-DF2 was 26% off, mostly too low, and misses). The 14 free-energy barriers to a layer's decomposition on metals were 51% off, mostly too high, which misses, and is no better than guessing one value for all (rev-vdW-DF2 was 50% off, and misses). The worst was four times too high, in a perfect layer that left its fragments no free site, and 3 more layers gave no value. The 10 chances that a precursor reacts at a collision were 4.2 decades off, too high in 8, which misses, and is no better than guessing one value for all (rev-vdW-DF2 was 4.0 decades off, too high in 8, and misses). About half of those references are our estimates from the dose that saturates a face, whereas the calculation is for its best site. The 12 chances that H₂ or CH₄ reacts at a collision with a metal were 1.6 decades off, too high in 12, which passes (rev-vdW-DF2 was 1.0 decades off, too high in 10, and passes). The 43 full layers' densities were 27% off, which misses. On metals the outcome was right for 42 of 43 molecules that react on heating, and 18 of 27 that leave whole, which misses. Another 5 of its slowest cases hadn't ended. No rate was checked for a precursor of Mo, Ru or Hf, on a native oxide, or for any precursor on a layer.", "The layer is one packing in a small periodic cell, on an ideal slab, and a missing molecule repeats in every cell. A real layer has a range of gaps, and boundaries and dirt, and can spread aside to make room. A co-reactant can also change it, as by hydrolysing a silane's remaining ligands. So these numbers don't say whether a real film grows. No barrier in a layer has been checked against a measurement.", "Forty cases on layers were searched again, from another seed and with twice the effort. In r²SCAN+rVV10, 76 bound states moved by 0.06 eV on average (5% of the binding), and three were lower by 0.2 to 0.9 eV. 126 reactions' tops moved by 0.15 eV (13% of their mean distance from the gas's level): 12 were lower by 0.2 to 1.3 eV, and 14 higher by 0.2 to 1.0. So the fastest rate at 250 °C moved over a hundredfold on 17 of 75 faces. Both searches share their potentials and their rules for sites, and can miss the same path.", "Outside the rates, energies are electronic ones, extrapolated to no smearing, with no zero-point, thermal or entropy terms and no spin–orbit coupling. They hold for this slab and coverage, and the slab's size wasn't varied for this case.", "These are calculated steps on ideal slabs, and no forecast of whether or where a film grows, even where the methods agree. A rule that we built on such steps called 22 of 50 published cases of selective deposition rightly (44%), where always saying “no selectivity” gets 25.", "The SiO₂ slab isn't in its lowest form. The values here count from the slab as it was prepared, unless they say otherwise."], "doubts": ["This is one patch of 1.5 nm² of one glass, whose sites differ from each other and from other patches'. It has strained small rings, and hollows about 5 Å deep."], "on_the_full_layer": {"the_layer_alone": {"room_above_the_roomiest_site_Å": 3.8, "gap_eV": {"r²SCAN+rVV10": 3.04, "HSE06-D3(BJ)": 3.76}, "band_edges_from_the_vacuum_eV": {"r²SCAN+rVV10": {"highest_filled": -5.72, "lowest_empty": -2.69}, "HSE06-D3(BJ)": {"highest_filled": -6.09, "lowest_empty": -2.33}}, "dipole_e_Å": 0.05}, "binding": {"value": {"quantity": "adsorption energy of the whole precursor, which is negative where it binds", "eV": {"r²SCAN+rVV10": -0.64, "HSE06-D3(BJ)": -0.69, "optB88-vdW": -0.73, "rev-vdW-DF2": -0.51}, "agreement": "The slab's 4 methods with dispersion agree on the sign, and span 0.22 eV, or 34% of r²SCAN+rVV10's value."}, "held_by": "no bond or hydrogen bond, going by distances", "shortest_distances_Å": {"its Ru to an inhibitor's N": 3.14}, "height_of_its_Ru_above_the_undisturbed_layer's_highest_heavy_atom_Å": -1.7, "bader_charge_of_the_bound_molecule_e": -0.06}, "reactions": [{"sort": "addition of the face's O–H to its oxo ligand", "equation": "O–H* + RuO₄ → O–RuO₃(OH)*", "outcome": "DFT converged a saddle, which in the learned potential leads from the whole precursor to the products. On the way in between the inhibitors, the potential found no hump that lay above both its own top of the reaction and a level 1.1 eV under the gas.", "values": [{"quantity": "energy of the saddle, from the layer and the gas apart", "eV": {"r²SCAN+rVV10": 0.87, "HSE06-D3(BJ)": 1.11, "optB88-vdW": 0.81, "rev-vdW-DF2": 0.98}, "agreement": "The slab's 4 methods with dispersion agree on the sign, and span 0.30 eV, or 34% of r²SCAN+rVV10's value."}, {"quantity": "barrier, from the bound precursor to the saddle", "eV": {"r²SCAN+rVV10": 1.52, "HSE06-D3(BJ)": 1.8, "optB88-vdW": 1.54, "rev-vdW-DF2": 1.49}, "agreement": "The slab's 4 methods with dispersion span 0.31 eV, or 20% of r²SCAN+rVV10's value."}, {"quantity": "that top less the same reaction's on the clean face, each from its own reactants apart, in its own cell and at its own best site, which needn't be the same one", "eV": {"r²SCAN+rVV10": 0.24, "HSE06-D3(BJ)": 0.3, "optB88-vdW": 0.28, "rev-vdW-DF2": 0.27}, "agreement": "The slab's 4 methods with dispersion agree on the sign, and span 0.06 eV, or 25% of r²SCAN+rVV10's value."}, {"quantity": "reaction energy with all the products on the surface, from the layer and the gas apart", "eV": {"r²SCAN+rVV10": 0.64, "HSE06-D3(BJ)": 0.89, "optB88-vdW": 0.59, "rev-vdW-DF2": 0.8}, "agreement": "The slab's 4 methods with dispersion agree on the sign, and span 0.30 eV, or 47% of r²SCAN+rVV10's value."}], "notes": ["HSE06-D3(BJ)'s values are less sure, since the program warned of the reaction's top and the products on the surface (gap may close)."], "states": [{"state": "the reaction's top", "energy_eV": 0.87, "lengths_Å": {"H95–O136": 1.09, "Ru135–O94": 2.45, "O94–H95": 1.39}, "height_of_its_Ru_above_the_undisturbed_layer's_highest_heavy_atom_Å": -1.1, "bonded_neighbours_Å": {"O94": "Si74 1.60", "H95": "O136 1.09", "Ru135": "O139 1.68, O138 1.68, O137 1.70, O136 1.81", "O136": "H95 1.09, Ru135 1.81"}, "bader_charges_e": {"O94": -1.48, "H95": 0.64, "Ru135": 2.37, "O136": -0.9}, "moments_muB": {"cell": 0.0, "Ru135": 0.21, "O137": 0.14}, "gap_eV": {"r²SCAN+rVV10": 0.02, "HSE06-D3(BJ)": 0.09}, "dipole_e_Å": 0.14}, {"state": "the products on the surface", "energy_eV": 0.64, "lengths_Å": {"H95–O136": 0.98, "Ru135–O94": 2.1, "O94–H95": 2.1}, "height_of_its_Ru_above_the_undisturbed_layer's_highest_heavy_atom_Å": -1.5, "bonded_neighbours_Å": {"O94": "Si74 1.60, Ru135 2.10", "H95": "O136 0.98", "Ru135": "O139 1.68, O138 1.69, O137 1.70, O136 1.88, O94 2.10", "O136": "H95 0.98, Ru135 1.88"}, "bader_charges_e": {"O94": -1.44, "H95": 0.63, "Ru135": 2.42, "O136": -0.97}, "moments_muB": {"cell": 0.0, "Ru135": -0.16, "O137": -0.13}, "gap_eV": {"r²SCAN+rVV10": 0.03, "HSE06-D3(BJ)": 0.15}, "dipole_e_Å": 0.08}]}, {"sort": "an attack across one of the inhibitor's π bonds", "equation": "[C₆H₄N₃]* + RuO₄ → [C₆H₄N₃]O₂RuO₂*", "outcome": "DFT converged a saddle, which in the learned potential leads from the whole precursor to the products. On the way in between the inhibitors, the potential found no hump that lay above both its own top of the reaction and a level 1.1 eV under the gas.", "values": [{"quantity": "energy of the saddle, from the layer and the gas apart", "eV": {"r²SCAN+rVV10": 0.09, "HSE06-D3(BJ)": 0.0, "optB88-vdW": 0.03, "rev-vdW-DF2": 0.12}, "agreement": "The slab's 4 methods with dispersion span 0.12 eV, about a value near zero."}, {"quantity": "barrier, from the bound precursor to the saddle", "eV": {"r²SCAN+rVV10": 0.73, "HSE06-D3(BJ)": 0.69, "optB88-vdW": 0.75, "rev-vdW-DF2": 0.63}, "agreement": "The slab's 4 methods with dispersion span 0.12 eV, or 16% of r²SCAN+rVV10's value."}, {"quantity": "reaction energy with all the products on the surface, from the layer and the gas apart", "eV": {"r²SCAN+rVV10": -0.96, "HSE06-D3(BJ)": -1.76, "optB88-vdW": -0.75, "rev-vdW-DF2": -0.7}, "agreement": "The slab's 4 methods with dispersion agree on the sign, and span 1.06 eV, or 110% of r²SCAN+rVV10's value."}], "states": [{"state": "the reaction's top", "energy_eV": 0.09, "lengths_Å": {"C96–O136": 2.09, "C104–O137": 1.94}, "height_of_its_Ru_above_the_undisturbed_layer's_highest_heavy_atom_Å": 1.1, "bonded_neighbours_Å": {"C96": "H105 1.08, C104 1.43, C97 1.43", "C104": "H108 1.08, C96 1.43, C103 1.43", "O136": "Ru135 1.74", "O137": "Ru135 1.74"}, "bader_charges_e": {"C96": 0.08, "C104": 0.12, "O136": -0.67, "O137": -0.67}, "gap_eV": {"r²SCAN+rVV10": 1.36, "HSE06-D3(BJ)": 2.16}, "dipole_e_Å": -0.56}, {"state": "the products on the surface", "energy_eV": -0.96, "lengths_Å": {"C96–O136": 1.45, "C104–O137": 1.46}, "height_of_its_Ru_above_the_undisturbed_layer's_highest_heavy_atom_Å": 1.1, "bonded_neighbours_Å": {"C96": "H105 1.10, O136 1.45, C97 1.50, C104 1.52", "C104": "H108 1.09, O137 1.46, C103 1.48, C96 1.52", "O136": "C96 1.45, Ru135 1.86", "O137": "C104 1.46, Ru135 1.87"}, "bader_charges_e": {"C96": 0.45, "C104": 0.47, "O136": -0.9, "O137": -0.87}, "gap_eV": {"r²SCAN+rVV10": 1.4, "HSE06-D3(BJ)": 2.08}, "dipole_e_Å": -0.47}], "positions_Å": {"the reaction's top": "C96 15.66 0.14 17.51; C97 15.82 1.51 17.10; C103 13.42 0.16 16.61; C104 14.45 -0.58 17.28; H105 16.57 -0.43 17.65; H108 14.50 -1.65 17.12; Ru135 14.52 -0.56 20.43; O136 15.75 0.33 19.58; O137 13.64 -1.01 18.99; O138 15.17 -1.93 21.16; O139 13.59 0.48 21.39"}}], "rates": {"celsius": [150, 250, 350], "gas_pressure_Pa": 10, "log10_collisions_with_a_site_per_second": [4.3, 4.3, 4.2], "the_whole_molecule": {"vibrations": "estimated", "entropy_of_adsorption_J_per_mol_K_at_250_C_and_1_bar": -141, "desorption": {"log10_prefactor_per_second_at_250_C": 15.4, "arrhenius_activation_energy_eV_at_250_C": {"r²SCAN+rVV10": 0.53, "rev-vdW-DF2": 0.39, "optB88-vdW": 0.61, "HSE06-D3(BJ)": 0.58}, "log10_rate_constant_per_second": {"r²SCAN+rVV10": [9.1, 10.3, 11.1], "rev-vdW-DF2": [10.7, 11.6, 12.2], "optB88-vdW": [8.1, 9.5, 10.4], "HSE06-D3(BJ)": [8.5, 9.8, 10.7], "spread": [2.6, 2.1, 1.8]}}, "log10_share_of_sites_taken_if_it_did_not_react": {"r²SCAN+rVV10": [-4.8, -6.1, -6.9], "rev-vdW-DF2": [-6.4, -7.4, -8.0], "optB88-vdW": [-3.8, -5.2, -6.2], "HSE06-D3(BJ)": [-4.2, -5.6, -6.5], "spread": [2.6, 2.2, 1.8]}}, "reactions": [{"equation": "O–H* + RuO₄ → O–RuO₃(OH)*", "note": "By r²SCAN+rVV10 at 150 °C its product mostly falls back, so its rate rests on the assumed further step, and would be higher if that is quicker.", "vibrations": "from the clean face and estimated", "over_its_transition_state_from_the_bound_molecule": {"log10_prefactor_per_second_at_250_C": 11.2, "log10_rate_constant_per_second": {"r²SCAN+rVV10": [-5.1, -2.0, 0.1], "rev-vdW-DF2": [-4.8, -1.7, 0.3], "optB88-vdW": [-5.4, -2.2, -0.1], "HSE06-D3(BJ)": [-8.5, -4.7, -2.2], "spread": [3.7, 3.0, 2.5]}}, "log10_rate_per_site_per_second_if_it_were_the_only_reaction": {"r²SCAN+rVV10": [-20.6, -19.0, -17.9], "rev-vdW-DF2": [-22.6, -20.6, -19.2], "optB88-vdW": [-20.1, -18.6, -17.5], "HSE06-D3(BJ)": [-23.7, -21.5, -20.0], "spread": [3.6, 2.9, 2.5]}}, {"equation": "[C₆H₄N₃]* + RuO₄ → [C₆H₄N₃]O₂RuO₂*, where the inhibitor's group is in square brackets", "note": "By r²SCAN+rVV10 at 250 °C its product mostly falls back, so its rate rests on the assumed further step, and would be higher if that is quicker.", "vibrations": "calculated and estimated", "over_its_transition_state_from_the_bound_molecule": {"log10_prefactor_per_second_at_250_C": 12.0, "arrhenius_activation_energy_eV_at_250_C": {"r²SCAN+rVV10": 0.72, "rev-vdW-DF2": 0.62, "optB88-vdW": 0.75, "HSE06-D3(BJ)": 0.69}, "log10_rate_constant_per_second": {"r²SCAN+rVV10": [3.4, 5.0, 6.2], "rev-vdW-DF2": [4.7, 6.1, 7.0], "optB88-vdW": [3.1, 4.8, 6.0], "HSE06-D3(BJ)": [3.8, 5.4, 6.5], "spread": [1.6, 1.3, 1.0]}}, "log10_reverse_rate_constant_per_second": {"r²SCAN+rVV10": [0.2, 2.6, 4.3], "rev-vdW-DF2": [2.9, 4.8, 6.1], "optB88-vdW": [3.5, 5.3, 6.5], "HSE06-D3(BJ)": [-8.2, -4.2, -1.5], "spread": [11.7, 9.5, 8.0]}, "log10_rate_of_first_reaching_its_product_per_site_per_second": {"r²SCAN+rVV10": [-1.4, -1.0, -0.7], "rev-vdW-DF2": [-1.7, -1.3, -1.0], "optB88-vdW": [-0.7, -0.4, -0.2], "HSE06-D3(BJ)": [-0.3, -0.2, 0.0], "spread": [1.4, 1.1, 1.0]}, "log10_rate_per_site_per_second_if_it_were_the_only_reaction": {"r²SCAN+rVV10": [-1.8, -3.7, -5.0], "rev-vdW-DF2": [-4.7, -6.1, -7.1], "optB88-vdW": [-4.2, -5.7, -6.7], "HSE06-D3(BJ)": [-0.3, -0.2, 0.0], "spread": [4.4, 5.9, 7.1]}}]}}, "on_the_layer_with_one_molecule_missing": {"the_layer_alone": {"room_above_the_roomiest_site_Å": 4.5, "gap_eV": {"r²SCAN+rVV10": 3.15, "HSE06-D3(BJ)": 3.89}, "band_edges_from_the_vacuum_eV": {"r²SCAN+rVV10": {"highest_filled": -6.18, "lowest_empty": -3.03}, "HSE06-D3(BJ)": {"highest_filled": -6.56, "lowest_empty": -2.68}}, "dipole_e_Å": -0.26}, "binding": {"value": {"quantity": "adsorption energy of the whole precursor, which is negative where it binds", "eV": {"r²SCAN+rVV10": -0.49, "HSE06-D3(BJ)": -0.54, "optB88-vdW": -0.57, "rev-vdW-DF2": -0.39}, "agreement": "The slab's 4 methods with dispersion agree on the sign, and span 0.18 eV, or 37% of r²SCAN+rVV10's value."}, "held_by": "no bond or hydrogen bond, going by distances", "shortest_distances_Å": {"its Ru to the face's O": 3.17}, "height_of_its_Ru_above_the_undisturbed_layer's_highest_heavy_atom_Å": -0.7, "bader_charge_of_the_bound_molecule_e": -0.03, "notes_on_the_results": {"doubts": ["The search met a form of the layer that lies 0.20 eV below the one that it was given, and its energies count from that."]}}, "reactions": [{"sort": "addition of the face's O–H to its oxo ligand", "equation": "O–H* + RuO₄ → O–RuO₃(OH)*", "outcome": "DFT converged a saddle, which in the learned potential leads from the whole precursor to the products. On the way in between the inhibitors, the potential found no hump that lay above both its own top of the reaction and a level 1.1 eV under the gas.", "values": [{"quantity": "energy of the saddle, from the layer and the gas apart", "eV": {"r²SCAN+rVV10": 0.81, "HSE06-D3(BJ)": 1.04, "optB88-vdW": 0.73, "rev-vdW-DF2": 0.86}, "agreement": "The slab's 4 methods with dispersion agree on the sign, and span 0.31 eV, or 38% of r²SCAN+rVV10's value."}, {"quantity": "barrier, from the bound precursor to the saddle", "eV": {"r²SCAN+rVV10": 1.3, "HSE06-D3(BJ)": 1.58, "optB88-vdW": 1.31, "rev-vdW-DF2": 1.25}, "agreement": "The slab's 4 methods with dispersion span 0.33 eV, or 25% of r²SCAN+rVV10's value."}, {"quantity": "that top less the same reaction's on the clean face, each from its own reactants apart, in its own cell and at its own best site, which needn't be the same one", "eV": {"r²SCAN+rVV10": 0.17, "HSE06-D3(BJ)": 0.24, "optB88-vdW": 0.2, "rev-vdW-DF2": 0.15}, "agreement": "The slab's 4 methods with dispersion agree on the sign, and span 0.09 eV, or 53% of r²SCAN+rVV10's value."}, {"quantity": "reaction energy with all the products on the surface, from the layer and the gas apart", "eV": {"r²SCAN+rVV10": 0.59, "HSE06-D3(BJ)": 0.8, "optB88-vdW": 0.52, "rev-vdW-DF2": 0.68}, "agreement": "The slab's 4 methods with dispersion agree on the sign, and span 0.28 eV, or 47% of r²SCAN+rVV10's value."}], "states": [{"state": "the reaction's top", "energy_eV": 0.81, "lengths_Å": {"H95–O126": 1.1, "Ru124–O94": 2.4, "O94–H95": 1.38}, "height_of_its_Ru_above_the_undisturbed_layer's_highest_heavy_atom_Å": -0.1, "bonded_neighbours_Å": {"O94": "Si74 1.61", "H95": "O126 1.10", "Ru124": "O128 1.68, O125 1.68, O127 1.69, O126 1.80", "O126": "H95 1.10, Ru124 1.80"}, "bader_charges_e": {"O94": -1.48, "H95": 0.65, "Ru124": 2.39, "O126": -0.88}, "moments_muB": {"cell": 0.0, "Ru124": -0.15, "O127": -0.11}, "gap_eV": {"r²SCAN+rVV10": 0.05, "HSE06-D3(BJ)": 0.15}, "dipole_e_Å": -0.11}, {"state": "the products on the surface", "energy_eV": 0.59, "lengths_Å": {"H95–O126": 0.98, "Ru124–O94": 2.1, "O94–H95": 1.99}, "height_of_its_Ru_above_the_undisturbed_layer's_highest_heavy_atom_Å": -0.3, "bonded_neighbours_Å": {"O94": "Si74 1.60, Ru124 2.10", "H95": "O126 0.98", "Ru124": "O128 1.68, O125 1.69, O127 1.70, O126 1.87, O94 2.10", "O126": "H95 0.98, Ru124 1.87"}, "bader_charges_e": {"O94": -1.45, "H95": 0.63, "Ru124": 2.42, "O126": -0.95}, "moments_muB": {"cell": 0.0, "O127": 0.14, "Ru124": 0.12}, "gap_eV": {"r²SCAN+rVV10": 0.06, "HSE06-D3(BJ)": 0.19}, "dipole_e_Å": -0.19}], "notes_on_the_results": {"doubts": ["The search met a form of the layer that lies 0.20 eV below the one that it was given, and its energies count from that."]}}, {"sort": "an attack across one of the inhibitor's π bonds", "equation": "[C₆H₄N₃]* + RuO₄ → [C₆H₄N₃]O₂RuO₂*", "outcome": "It was proposed on the full layer, and DFT began from that layer's structures less the missing molecule, since the search here had found nothing as low. DFT converged a saddle.", "doubts": ["Its way in between the inhibitors wasn't followed all the way from the gas, and may have a higher point.", "Some of these results are doubtful; see the notes after them."], "values": [{"quantity": "energy of the saddle, from the layer and the gas apart", "eV": {"r²SCAN+rVV10": 0.28, "HSE06-D3(BJ)": 0.18, "optB88-vdW": 0.2, "rev-vdW-DF2": 0.27}, "agreement": "The slab's 4 methods with dispersion agree on the sign, and span 0.10 eV, or 36% of r²SCAN+rVV10's value."}, {"quantity": "barrier, from the bound precursor to the saddle", "eV": {"r²SCAN+rVV10": 0.77, "HSE06-D3(BJ)": 0.71, "optB88-vdW": 0.77, "rev-vdW-DF2": 0.65}, "agreement": "The slab's 4 methods with dispersion span 0.12 eV, or 16% of r²SCAN+rVV10's value."}, {"quantity": "reaction energy with all the products on the surface, from the layer and the gas apart", "eV": {"r²SCAN+rVV10": -0.87, "HSE06-D3(BJ)": -1.68, "optB88-vdW": -0.69, "rev-vdW-DF2": -0.63}, "agreement": "The slab's 4 methods with dispersion agree on the sign, and span 1.05 eV, or 121% of r²SCAN+rVV10's value."}], "states": [{"state": "the reaction's top", "energy_eV": 0.28, "lengths_Å": {"C98–O125": 2.02, "C106–O126": 1.95}, "height_of_its_Ru_above_the_undisturbed_layer's_highest_heavy_atom_Å": 1.6, "bonded_neighbours_Å": {"C98": "H107 1.08, C106 1.43, C99 1.44", "C106": "H110 1.08, C98 1.43, C105 1.43", "O125": "Ru124 1.74", "O126": "Ru124 1.74"}, "bader_charges_e": {"C98": 0.09, "C106": 0.12, "O125": -0.67, "O126": -0.67}, "gap_eV": {"r²SCAN+rVV10": 1.73, "HSE06-D3(BJ)": 2.55}, "dipole_e_Å": -0.73}, {"state": "the products on the surface", "energy_eV": -0.87, "lengths_Å": {"C98–O125": 1.44, "C106–O126": 1.46}, "height_of_its_Ru_above_the_undisturbed_layer's_highest_heavy_atom_Å": 1.4, "bonded_neighbours_Å": {"C98": "H107 1.10, O125 1.44, C99 1.51, C106 1.52", "C106": "H110 1.09, O126 1.46, C105 1.48, C98 1.52", "O125": "C98 1.44, Ru124 1.87", "O126": "C106 1.46, Ru124 1.87"}, "bader_charges_e": {"C98": 0.47, "C106": 0.47, "O125": -0.9, "O126": -0.88}, "gap_eV": {"r²SCAN+rVV10": 1.64, "HSE06-D3(BJ)": 2.43}, "dipole_e_Å": -0.72}], "positions_Å": {"the reaction's top": "C98 15.75 1.24 17.13; C99 15.45 2.65 17.03; C105 13.50 0.78 16.40; C106 14.75 0.26 16.87; H107 16.79 0.95 17.05; H110 15.04 -0.74 16.59; Ru124 14.95 0.17 20.01; O125 16.02 1.21 19.13; O126 14.14 -0.44 18.59; O127 15.81 -1.08 20.76; O128 13.88 1.08 20.94"}, "notes_on_the_results": {"doubts": ["Its saddle wasn't followed down to the reactants and the products.", "The search met a form of the layer that lies 0.20 eV below the one that it was given, and its energies count from that."]}}], "rates": {"celsius": [150, 250, 350], "gas_pressure_Pa": 10, "log10_collisions_with_a_site_per_second": [4.3, 4.3, 4.2], "the_whole_molecule": {"vibrations": "estimated", "entropy_of_adsorption_J_per_mol_K_at_250_C_and_1_bar": -141, "desorption": {"log10_prefactor_per_second_at_250_C": 15.4, "arrhenius_activation_energy_eV_at_250_C": {"r²SCAN+rVV10": 0.38, "rev-vdW-DF2": 0.28, "optB88-vdW": 0.46, "HSE06-D3(BJ)": 0.42}, "log10_rate_constant_per_second": {"r²SCAN+rVV10": [10.9, 11.7, 12.3], "rev-vdW-DF2": [12.1, 12.8, "at once"], "optB88-vdW": [9.9, 11.0, 11.7], "HSE06-D3(BJ)": [10.3, 11.3, 12.0], "spread": [2.2, 1.8, null]}}, "log10_share_of_sites_taken_if_it_did_not_react": {"r²SCAN+rVV10": [-6.6, -7.5, -8.1], "rev-vdW-DF2": [-7.8, -8.5, -8.9], "optB88-vdW": [-5.6, -6.7, -7.5], "HSE06-D3(BJ)": [-6.0, -7.1, -7.7], "spread": [2.2, 1.8, 1.4]}}, "reactions": [{"equation": "O–H* + RuO₄ → O–RuO₃(OH)*", "note": "By r²SCAN+rVV10 at 150 °C its product mostly falls back, so its rate rests on the assumed further step, and would be higher if that is quicker.", "vibrations": "from the clean face and estimated", "over_its_transition_state_from_the_bound_molecule": {"log10_prefactor_per_second_at_250_C": 11.2, "log10_rate_constant_per_second": {"r²SCAN+rVV10": [-2.5, 0.1, 1.9], "rev-vdW-DF2": [-1.9, 0.6, 2.3], "optB88-vdW": [-2.6, 0.1, 1.8], "HSE06-D3(BJ)": [-5.9, -2.6, -0.4], "spread": [4.0, 3.2, 2.7]}}, "log10_rate_per_site_per_second_if_it_were_the_only_reaction": {"r²SCAN+rVV10": [-20.0, -18.5, -17.5], "rev-vdW-DF2": [-21.1, -19.4, -18.2], "optB88-vdW": [-19.3, -17.9, -17.0], "HSE06-D3(BJ)": [-22.6, -20.6, -19.2], "spread": [3.3, 2.7, 2.2]}}, {"equation": "[C₆H₄N₃]* + RuO₄ → [C₆H₄N₃]O₂RuO₂*, where the inhibitor's group is in square brackets", "note": "By r²SCAN+rVV10 at 250 °C its product mostly falls back, so its rate rests on the assumed further step, and would be higher if that is quicker.", "vibrations": "calculated and estimated", "over_its_transition_state_from_the_bound_molecule": {"log10_prefactor_per_second_at_250_C": 12.0, "arrhenius_activation_energy_eV_at_250_C": {"r²SCAN+rVV10": 0.77, "rev-vdW-DF2": 0.65, "optB88-vdW": 0.76, "HSE06-D3(BJ)": 0.71}, "log10_rate_constant_per_second": {"r²SCAN+rVV10": [2.9, 4.6, 5.8], "rev-vdW-DF2": [4.3, 5.8, 6.8], "optB88-vdW": [2.9, 4.6, 5.8], "HSE06-D3(BJ)": [3.6, 5.2, 6.3], "spread": [1.4, 1.2, 1.0]}}, "log10_reverse_rate_constant_per_second": {"r²SCAN+rVV10": [-0.9, 1.7, 3.4], "rev-vdW-DF2": [2.1, 4.1, 5.5], "optB88-vdW": [2.2, 4.2, 5.6], "HSE06-D3(BJ)": [-9.4, -5.2, -2.3], "spread": [11.6, 9.4, 7.9]}, "log10_rate_of_first_reaching_its_product_per_site_per_second": {"r²SCAN+rVV10": [-3.7, -2.9, -2.3], "rev-vdW-DF2": [-3.5, -2.7, -2.2], "optB88-vdW": [-2.7, -2.1, -1.6], "HSE06-D3(BJ)": [-2.4, -1.9, -1.5], "spread": [1.3, 1.0, 0.8]}, "log10_rate_per_site_per_second_if_it_were_the_only_reaction": {"r²SCAN+rVV10": [-3.7, -4.6, -5.7], "rev-vdW-DF2": [-5.6, -6.9, -7.7], "optB88-vdW": [-4.9, -6.3, -7.2], "HSE06-D3(BJ)": [-2.4, -1.9, -1.5], "spread": [3.2, 5.0, 6.2]}}]}}, "run_times": ["annealing of the layer with the learned potential PET-MAD and D3(BJ), 2 runs (123 to 134 atoms): 664 to 867 s each on 16 vCPUs (AMD EPYC).", "search for the precursor's poses on the layer with the learned potential PET-MAD and D3(BJ), 2 runs (128 to 139 atoms): 447 to 574 s each on 16 vCPUs (AMD EPYC).", "search for the precursor's reaction in the layer with the learned potential PET-MAD and D3(BJ), 4 runs (128 to 139 atoms): 1,360 to 2,649 s each on 16 vCPUs (AMD EPYC).", "r²SCAN+rVV10 relaxation of a molecule in the DFT code, with the learned potential PET-MAD choosing the steps (5 atoms): 27 s on 8 vCPUs (AMD EPYC).", "r²SCAN+rVV10 single point of a molecule in the DFT code, with a search for lower electronic states (5 atoms): 35 s on 8 vCPUs (AMD EPYC).", "r²SCAN+rVV10 relaxation, with the learned potential PET-MAD choosing the steps, 25 runs (123 to 139 atoms): 25 to 397 s each on 16 vCPUs (AMD EPYC, Intel Xeon).", "anneals by molecular dynamics, and relaxations with a learned potential, and not DFT, 12 runs (128 to 139 atoms): 48 to 182 s each on one shared H100.", "r²SCAN+rVV10 single point, with a search for lower electronic states, 18 runs (123 to 139 atoms): 104 to 1,240 s each on 16 vCPUs (AMD EPYC, Intel Xeon).", "r²SCAN+rVV10 search for a saddle in the DFT code, with the learned potential PET-MAD choosing the steps, 9 runs (128 to 139 atoms): 162 to 426 s each on 16 vCPUs (AMD EPYC, Intel Xeon).", "rev-vdW-DF2 single point, with a search for lower electronic states, 4 runs (123 to 134 atoms): 39 to 84 s each on 16 vCPUs (AMD EPYC).", "optB88-vdW single point, with a search for lower electronic states, 4 runs (123 to 134 atoms): 62 to 91 s each on 16 vCPUs (AMD EPYC, Intel Xeon).", "HSE06-D3(BJ) single point, with a search for lower electronic states, 2 runs (123 to 134 atoms): 19 to 22 s each on one H200.", "rev-vdW-DF2 single point of a molecule in the DFT code, with a search for lower electronic states (5 atoms): 14 s on 8 vCPUs (AMD EPYC).", "optB88-vdW single point of a molecule in the DFT code, with a search for lower electronic states (5 atoms): 13 s on 8 vCPUs (AMD EPYC).", "HSE06-D3(BJ) single point of a molecule in the DFT code, with a search for lower electronic states (5 atoms): 16 s on 8 vCPUs (AMD EPYC).", "rev-vdW-DF2 single points on 5 structures in the DFT code, with a search for lower electronic states, 2 runs (128 to 139 atoms): 490 to 1,597 s each on 16 vCPUs (Intel Xeon).", "optB88-vdW single points on 5 structures in the DFT code, with a search for lower electronic states, 2 runs (128 to 139 atoms): 447 to 962 s each on 16 vCPUs (AMD EPYC, Intel Xeon).", "HSE06-D3(BJ) single points on 5 structures in the DFT code, with a search for lower electronic states, 2 runs (128 to 139 atoms): 111 to 126 s each on one H100.", "r²SCAN+rVV10 force constants by finite differences in the DFT code, 6 runs (123 to 139 atoms): 280 to 1,441 s each on 16 vCPUs (AMD EPYC, Intel Xeon).", "r²SCAN+rVV10 force constants by finite differences in the DFT code (5 atoms): 96 s on 8 vCPUs (AMD EPYC).", "HSE06-D3(BJ) single point, with a search for lower electronic states, 2 runs (128 atoms): 280 to 439 s each on 16 vCPUs (AMD EPYC)."]}